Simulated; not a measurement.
{"formula": "Tl2AuInBr6", "space_group": "P1", "property": "orbital make-up of the electronic states", "method": {"name": "r²SCAN+rVV10, with Löwdin's projections of the states", "program": "our DFT code", "known_error": "In our tests on 61 crystals, our DFT code and VASP agreed within 0.05 eV on a centre and 1 point on a share nine times in ten, but another choice of orbitals often changes a share by 10 to 60% of itself, and typically moves a centre by 0.1 eV, or by 0.3 for an early metal's d and 0.7 for a metal's p."}, "notes": ["Our DFT code projects the states on free atoms' orbitals, made orthogonal by Löwdin's method, and our own script averages over energy, so counts and shares are approximate.", "A shell's centre is the mean energy of the middle 80% of its filled states, over all its element's atoms, and its marks are the means around their 10% and 90% points. Its count includes its share of the bonds, so a formally empty shell has one too.", "Energies are from the valence-band top, and states are counted down to −12 eV, or −17 for Tl 6s, Tl 6p, In 5s, In 5p and Br 4p. A shell may have gaps between its marks, so its centre is a mean and needn't be a level. Weight in a distant band can pull a mark far out, and the centre too.", "The shares of the highest filled and the lowest empty state are means over any states that are degenerate with them. Those within 0.3 eV can differ, since a flatter band nearby can outweigh that state.", "The rest of the states lies in shells that aren't named, such as most elements' outer s, or in no orbital, as between the atoms. Most metals' empty p shells aren't projected on, so their neighbours' counts and shares take in part of that weight.", "These states are calculated without spin–orbit coupling, which would split Au 5d, Br 4p, In 5p and Tl 6p.", "The remaining notes are on the crystal's structure and ground state.", "In our tests on compounds of Rh, Ir, Pd, Pt or Au with oxygen or a halogen, the gap in r²SCAN+rVV10 was typically 30 to 50% narrower than HSE06's, which may itself be too wide."], "values": {"filled_shells": {"Tl 6s": {"electrons_per_atom": 2.0, "centre_eV": -3.66, "lower_mark_eV": -4.9, "upper_mark_eV": -0.6}, "Tl 6p": {"electrons_per_atom": 0.8, "centre_eV": null, "lower_mark_eV": null, "upper_mark_eV": -1.0}, "Au 5d": {"electrons_per_atom": 9.6, "centre_eV": -2.55, "lower_mark_eV": -4.3, "upper_mark_eV": -0.8}, "In 5s": {"electrons_per_atom": 0.9, "centre_eV": -6.04, "lower_mark_eV": -13.8, "upper_mark_eV": -3.9}, "In 5p": {"electrons_per_atom": 1.5, "centre_eV": null, "lower_mark_eV": null, "upper_mark_eV": -1.9}, "Br 4p": {"electrons_per_atom": 5.3, "centre_eV": -1.88, "lower_mark_eV": -4.3, "upper_mark_eV": -0.6}}, "shares_within_0.3_eV_of_the_valence_band_top_percent": {"Br 4p": 58, "Au 5d": 19, "Tl 6s": 13, "Tl 6p": 2, "the rest": 7}, "shares_within_0.3_eV_of_the_conduction_band_bottom_percent": {"In 5s": 32, "Br 4p": 31, "Tl 6p": 13, "Au 5d": 3, "In 5p": 2, "Tl 6s": 1, "the rest": 19}, "shares_of_the_highest_filled_state_percent": {"Br 4p": 55, "Au 5d": 20, "Tl 6s": 15, "Tl 6p": 2, "In 5s": 1, "the rest": 8}, "shares_of_the_lowest_empty_state_percent": {"In 5s": 43, "Br 4p": 34, "In 5p": 2, "Tl 6p": 2, "Au 5d": 1, "Tl 6s": 1, "the rest": 18}}, "structure": {"cell": {"a": 7.535, "b": 7.428, "c": 7.564, "alpha": 59.45, "beta": 60.27, "gamma": 84.68}, "sites": [["Tl", "1a", 0, 0, 0], ["Tl", "1a", 0.3957, 0.481, 0.0914], ["Au", "1a", 0.2041, 0.728, 0.7704], ["In", "1a", 0.7211, 0.2336, 0.5382], ["Br", "1a", 0.0412, 0.0502, 0.4176], ["Br", "1a", 0.3966, 0.413, 0.5723], ["Br", "1a", 0.5458, 0.9666, 0.4709], ["Br", "1a", 0.5359, -0.0435, 0.998], ["Br", "1a", 0.8709, 0.4773, 0.0318], ["Br", "1a", 0.9387, 0.5314, 0.4817]], "relaxed_in": "r²SCAN+rVV10", "starting_structure": "a calculated one from the Alexandria database"}, "ground_state": {"method": "r²SCAN+rVV10", "program": "our DFT code", "energy_above_hull_meV_per_atom": 36, "magnetic_order": "none"}, "notes_on_the_results": {"notes": ["Part of Tl 6p lies far down, among the s bands, which pull its lower mark down to −14.3 eV, and can pull its centre too, which comes out at −3.56 eV, so neither is given as a value.", "Part of In 5p lies far down, among the s bands, which pull its lower mark down to −14.5 eV, and can pull its centre too, which comes out at −6.58 eV, so neither is given as a value."]}, "run_times": {"this_property": ["Our DFT code, r²SCAN+rVV10 single point with density of states (10 atoms, 80 k-points, 810-point k-mesh for the density of states): 2.2 min on 16 vCPUs (Intel Xeon)."]}}